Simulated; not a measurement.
{"formula": "Ba2BiV3O11", "space_group": "P2_1/c", "property": "electric field gradients and quadrupole couplings", "method": {"name": "r²SCAN", "program": "dft", "known_error": "In our tests on 74 crystals, 83 quadrupole couplings of various elements lay typically 10% from the measured ones, and within 25% four times in five, though small ones can be far off."}, "notes": ["The gradients are for atoms at rest. Vzz is the tensor's principal value of largest size. A coupling is the size of eQVzz/h, for the isotope's tabulated quadrupole moment Q (Stone, IAEA, INDC(NDS)-0833, 2021, and for Bi arXiv:2503.19488). A site's number counts its element's sites in the structure's order. The gradients are calculated with harder PAW data than usual, which can change the gradients at elements other than Bi by about a tenth.", "Spin–orbit coupling is left out, which can move the gradients at and beside Bi. In our tests it moved some heavy elements' by next to nothing, and Bi's in Bi₂Se₃ by over half.", "The remaining notes are on the crystal's structure and ground state.", "A real form can lie above another if it is made at high pressure or temperature. DFT can also misrank two forms, as r²SCAN puts rutile above anatase, and hcp Co above bcc.", "With spin–orbit coupling a gap in r²SCAN is usually too narrow, so it needn't be nearer the real one than the gap without."], "caution": "Some of these results are doubtful; see the notes after them.", "structure": {"cell": {"a": 5.706, "b": 7.755, "c": 24.716, "beta": 103.13}, "sites": [["Ba", "4e", 0.114, 0.265, 0.3662], ["Ba", "4e", 0.2259, 0.7565, 0.9737], ["Bi", "4e", 0.5073, -0.0016, 0.7455], ["V", "4e", 0.0595, 0.7664, 0.2986], ["V", "4e", 0.3169, 0.016, 0.5913], ["V", "4e", 0.3502, 0.0234, 0.0922], ["O", "4e", 0.1716, 0.5414, 0.8208], ["O", "4e", 0.0485, 0.549, 0.0556], ["O", "4e", 0.0866, 0.5612, 0.5589], ["O", "4e", 0.0712, 0.6315, 0.3513], ["O", "4e", 0.2397, 0.2888, 0.2422], ["O", "4e", 0.2416, 0.699, 0.2538], ["O", "4e", 0.3344, 0.2543, 0.0837], ["O", "4e", 0.3285, 0.557, 0.1572], ["O", "4e", 0.4757, 0.0738, 0.4379], ["O", "4e", 0.4322, 0.5537, 0.6582], ["O", "4e", 0.4484, 0.0469, 0.9422]], "relaxed_in": "r²SCAN", "starting_structure": "a measured one from the Crystallography Open Database"}, "values": {"sites": {"Ba1": {"Vzz_1e21_V_per_m2": -12.0, "asymmetry": 0.08, "isotope": "137Ba", "quadrupole_coupling_size_MHz": 68.5, "highest_NQR_line_MHz": 34.3}, "Ba2": {"Vzz_1e21_V_per_m2": -7.7, "asymmetry": 0.52, "isotope": "137Ba", "quadrupole_coupling_size_MHz": 44.0, "highest_NQR_line_MHz": 22.9}, "Bi": {"Vzz_1e21_V_per_m2": -20.4, "asymmetry": 0.25, "Vzz_axis": "at 44° to its shortest bond (to O)", "isotope": "209Bi", "quadrupole_coupling_size_MHz": 208, "highest_NQR_line_MHz": 34.5}, "V1": {"Vzz_1e21_V_per_m2": -3.39, "asymmetry": 0.72, "isotope": "51V", "quadrupole_coupling_size_MHz": 4.26, "highest_NQR_line_MHz": 0.863}, "V2": {"Vzz_1e21_V_per_m2": -3.01, "asymmetry": 0.52, "isotope": "51V", "quadrupole_coupling_size_MHz": 3.78, "highest_NQR_line_MHz": 0.788}, "V3": {"Vzz_1e21_V_per_m2": -2.53, "asymmetry": 0.73, "isotope": "51V", "quadrupole_coupling_size_MHz": 3.18, "highest_NQR_line_MHz": 0.644}, "O1": {"Vzz_1e21_V_per_m2": -2.07, "asymmetry": 0.29, "isotope": "17O", "quadrupole_coupling_size_MHz": 1.28, "highest_NQR_line_MHz": 0.377}, "O2": {"Vzz_1e21_V_per_m2": -2.01, "asymmetry": 0.42, "isotope": "17O", "quadrupole_coupling_size_MHz": 1.24, "highest_NQR_line_MHz": 0.362}, "O3": {"Vzz_1e21_V_per_m2": -2.05, "asymmetry": 0.81, "isotope": "17O", "quadrupole_coupling_size_MHz": 1.27, "highest_NQR_line_MHz": 0.347}, "O4": {"Vzz_1e21_V_per_m2": -1.22, "asymmetry": 0.37, "isotope": "17O", "quadrupole_coupling_size_MHz": 0.756, "highest_NQR_line_MHz": 0.221}, "O5": {"Vzz_1e21_V_per_m2": 3.89, "asymmetry": 0.68, "isotope": "17O", "quadrupole_coupling_size_MHz": 2.41, "highest_NQR_line_MHz": 0.671}, "O6": {"Vzz_1e21_V_per_m2": 4.53, "asymmetry": 0.16, "isotope": "17O", "quadrupole_coupling_size_MHz": 2.81, "highest_NQR_line_MHz": 0.837}, "O7": {"Vzz_1e21_V_per_m2": 3.84, "asymmetry": 0.1, "isotope": "17O", "quadrupole_coupling_size_MHz": 2.38, "highest_NQR_line_MHz": 0.711}, "O8": {"Vzz_1e21_V_per_m2": 4.73, "asymmetry": 0.56, "isotope": "17O", "quadrupole_coupling_size_MHz": 2.93, "highest_NQR_line_MHz": 0.832}, "O9": {"Vzz_1e21_V_per_m2": 1.85, "asymmetry": 0.77, "isotope": "17O", "quadrupole_coupling_size_MHz": 1.15, "highest_NQR_line_MHz": 0.315}, "O10": {"Vzz_1e21_V_per_m2": 3.63, "asymmetry": 0.37, "isotope": "17O", "quadrupole_coupling_size_MHz": 2.25, "highest_NQR_line_MHz": 0.657}, "O11": {"Vzz_1e21_V_per_m2": -1.97, "asymmetry": 0.62, "isotope": "17O", "quadrupole_coupling_size_MHz": 1.22, "highest_NQR_line_MHz": 0.344}}}, "ground_state": {"method": "r²SCAN", "program": "dft", "energy_above_hull_meV_per_atom": 14, "magnetic_order": "none"}, "notes_on_the_results": {"notes": ["By Löwdin's projections, Bi's p orbital along the axis of Vzz holds 0.54 electrons, and the two across it 0.49 each on average. These counts move charge from anions to cations, so they compare only between sites with like neighbours, and to about 0.03 electron. In our tests an imbalance of under 0.2 electron followed the gradient poorly.", "Where the asymmetry is near 1, Vzz's sign and axis say little.", "The remaining notes are on the crystal's structure and ground state.", "The crystal's relaxation moved far from the starting structure.", "The crystal lies 14 meV per atom above another structure of this formula, one from the Materials Project in space group P2_1/c too but with its atoms arranged differently.", "The ground state's band edges weren't searched for again with spin–orbit coupling, so its gap with that may be too wide.", "Without spin–orbit coupling, a wide gap in r²SCAN of an oxide of Bi is typically within about 10% of the measured edge of absorption."]}, "run_times": {"this_property": ["r²SCAN single point with electric field gradients (68 atoms, 40 k-points, 800 eV cutoff): 2.8 min on 16 vCPUs (AMD EPYC).", "r²SCAN single point (68 atoms, 40 k-points): 91 s on 16 vCPUs (AMD EPYC).", "Together these used 68 vCPU-minutes."]}}